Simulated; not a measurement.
{"formula": "SrAl2O4", "space_group": "P6_3", "property": "surface energy and band edges", "of": {"face": "(1 1 -2 0)", "terminations": ["Sr6O6, with O at 0.79 Å beneath it as cut", "O, with 2 Al at 0.55 Å beneath it as cut"]}, "method": {"name": "r²SCAN on a slab", "program": "dft"}, "notes": ["The cut breaks 12.3 Sr–O (2.45 to 2.95 Å) and 4.6 Al–O (1.75 to 1.77 Å) bonds per nm², for the two new faces together.", "The slab's two sides differ, so its energy and stress are their means, and any pair of numbers is in the order of the terminations.", "The slab is bare and stoichiometric. A learned potential (PET-OMat) chose its cut and starting positions, from which r²SCAN relaxed it, with its middle held.", "The remaining notes are on the crystal's structure and ground state.", "A real form can lie above another if it is made at high pressure or temperature. DFT can also misrank two forms, as r²SCAN puts rutile above anatase, and hcp Co above bcc.", "The gap in r²SCAN is typically 20 to 30% too narrow, by our tests."], "caution": "Some of these results are doubtful; see the notes after them.", "values": {"mean_surface_energy_J_per_m2": null, "ionisation_energy_eV": null, "electron_affinity_eV": null}, "structure": {"cell": {"a": 8.905, "c": 8.401}, "sites": [["Sr", "2a", 0, 0, 0], ["Sr", "2b", "1/3", "2/3", 0.0163], ["Sr", "2b", "1/3", "2/3", 0.478], ["Al", "6c", 0.016, 0.3391, 0.3122], ["Al", "6c", 0.0201, 0.3364, 0.7045], ["O", "6c", 0.0935, 0.5514, 0.2397], ["O", "6c", 0.0948, 0.3677, 0.5079], ["O", "6c", 0.1113, 0.231, 0.2202], ["O", "6c", 0.2081, 0.418, 0.8214]], "relaxed_in": "r²SCAN", "starting_structure": "a calculated one from the Materials Project", "slab": {"atoms": 210, "thickness_A": 22.3, "surface_cell": {"a": 8.4, "b": 15.42, "gamma": 90.0}}}, "ground_state": {"method": "r²SCAN", "program": "dft", "energy_above_hull_meV_per_atom": 7, "magnetic_order": "none"}, "notes_on_the_results": {"notes": ["More than 3.5 Å below the face, neighbouring atoms move 0.8 Å against each other as the slab relaxes, so it may no longer be a piece of this crystal. So its figures are unreliable, and none is given as a value.", "The remaining notes are on the crystal's structure and ground state.", "The crystal lies 7 meV per atom above another structure of this formula, a measured one (COD 2002284) in space group P2_1."], "on_the_method": {"known_error": "None applies, since it gives no value."}}, "run_times": {"this_property": ["The learned potential PET-OMat, first guess at the structure, which DFT may not use (42 atoms): 8 s on 4 vCPUs (Intel Xeon).", "The learned potential PET-OMat, screening and relaxations of candidate slabs, 5 runs: from 3.1 min (at most 128 atoms, 1 face) to 9.3 min (at most 200 atoms, 5 faces) on 16 vCPUs, summing to 29 min.", "r²SCAN single point, 14 runs: from 19 s (84 atoms, 4 k-points, cell with vacuum) to 7.6 min (126 atoms, 35 k-points, cell with vacuum) on 16 vCPUs (AMD EPYC), summing to 28 min.", "r²SCAN single point, 4 runs (42 atoms): from 18 s (3×3×3 k-mesh) to 57 s (30 k-points) on 4 vCPUs (AMD EPYC), summing to 2.3 min.", "r²SCAN relaxation in a fixed cell, 4 runs (4 k-points, cell with vacuum): from 40 s (84 atoms, 8 steps) to 3.6 min (210 atoms, 8 steps) on 16 vCPUs (AMD EPYC), summing to 6.7 min.", "r²SCAN single point with band energies, 2 runs (cell with vacuum): 2.4 min (126 atoms, 9 k-points, bands at 16 k-points) and 7.2 min (210 atoms, 6 k-points, bands at 17 k-points) on 16 vCPUs (AMD EPYC).", "r²SCAN single point with band energies (42 atoms, 3×3×3 k-mesh, bands at 1 k-point): 18 s on 4 vCPUs (AMD EPYC).", "HSE06 single point (42 atoms, 3×3×3 k-mesh): 42 s on 16 vCPUs (AMD EPYC).", "HSE06 single point (84 atoms, 4 k-points, cell with vacuum): 33 min on 16 vCPUs (AMD EPYC).", "Together these used 29 vCPU-hours.", "These runs were for 5 cuts of its faces together."]}}